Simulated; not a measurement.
{"formula": "EuF2", "space_group": "Fm-3m", "property": "the electronic and static permittivities, Born charges and optical vibrations at Γ", "method": {"name": "the dielectric response, starting from the crystal as relaxed in B3LYP", "program": "our DFT code", "run_in": "B3LYP", "as_run": ["Our DFT code calculated the response to a field and the vibrations at Γ by perturbation theory in B3LYP, for the relaxed crystal, in its magnetic order and averaged over that order's domains. The force constants come from a coarser k-mesh than usual, on which soft polar vibrations come out too soft."], "by_quantity": ["birefringence: B3LYP, of the electrons alone, at long wavelengths; in size", "refractive index: B3LYP, of the electrons alone, at long wavelengths"], "in_general": "Perturbation theory gives the electronic permittivity and, except in most magnets, the Born charges. Where it can't take the ground state's functional, another stands in. Harmonic vibrations give the ions' part. Against measurements, r²SCAN's electronic permittivity was typically 5% off (HSE06's 2%), at worst 31% high or 66% low, and the top frequency 3%. Across 120 crystals, r²SCAN's static permittivity was typically 4% off below 20, and 21% above. Our DFT code gives the electrons' response and force constants. A repeat uses VASP. Our own scripts take slopes where runs give only forces or Berry phases, impose symmetry and sum rules, find the modes, and apply Gonze and Lee's formulas."}, "notes": ["Our DFT code calculated the response to a field and the vibrations at Γ by perturbation theory in B3LYP, for the relaxed crystal, in its magnetic order and averaged over that order's domains. The force constants come from a coarser k-mesh than usual, on which soft polar vibrations come out too soft."], "values": {"electronic_permittivity": 2.4, "static_permittivity": 9.0, "refractive_index": 1.551, "birefringence": 0, "lowest_optical_vibration_at_Γ_in_cm⁻¹": 175, "highest_vibration_at_Γ_without_the_longitudinal_shift_in_cm⁻¹": 274, "highest_vibration_at_Γ_with_the_longitudinal_shift_in_cm⁻¹": 337}, "structure": {"cell": {"a": 5.899}, "sites": [["Eu", "4a", 0, 0, 0], ["F", "8c", 0.25, 0.25, 0.25]], "relaxed_in": "B3LYP", "starting_structure": "a measured one from the Crystallography Open Database"}, "notes_on_the_results": {"notes": ["Electronic permittivity ε∞, with the ions held: 2.40. Well below the gap and above the vibrations, the mean gives a refractive index of 1.551.", "Born charges in e, as means over directions: Eu +2.52, F −1.26.", "Static permittivity, with the ions free and the cell held: 8.95. The ions' part comes from the vibration at 175 cm⁻¹, whose kinetic energy is 80% F and 20% Eu.", "Optical vibrations at Γ, without the longitudinal shift, in cm⁻¹: 175* (×3), 274 (×3). Those marked * are infrared-active. The lowest one's kinetic energy is 80% F and 20% Eu, and the highest one's 100% F. With the field that a long polar wave brings, the highest frequency in any direction is 337 cm⁻¹, and that vibration's kinetic energy is 80% F and 20% Eu."]}, "run_times": {"this_calculation": ["Our DFT code, B3LYP DFPT Γ-point phonons with their ground state (6 atoms, 108 k-points, spin-polarised): 3.5 min on 32 vCPUs (AMD EPYC).", "Our DFT code, B3LYP single point (6 atoms, 72 k-points, spin-polarised): 24 s on 16 vCPUs (Intel Xeon).", "Our DFT code, B3LYP DFPT permittivity and Born charges with their ground state (6 atoms, 72 k-points, spin-polarised): 2.6 min on 16 vCPUs (Intel Xeon).", "Together these used 2.7 vCPU-hours."]}}